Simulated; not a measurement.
{"formula": "HfMnAu4", "space_group": "P4/mmm", "property": "Mössbauer parameters", "of": {"nucleus": "197Au"}, "method": {"name": "r²SCAN", "program": "dft", "known_error": "Those of linear gold(I) were 11 to 38% too small, and those of square-planar gold(III) up to 1.9 mm/s off, most of all where the measured one is near zero. These runs use the DFT code's usual PAW data, as the ground state did."}, "notes": ["The hyperfine field rests on the calculated magnetic order, leaves out its orbital and dipolar parts, which can be as large, and isn't given as a value. It has hardly been tested at this nucleus, and may be several times off.", "Spin–orbit coupling is left out, which can move the gradients at and beside Hf and Au. In our tests it moved some heavy elements' by next to nothing, and Bi's in Bi₂Se₃ by over half.", "The gradients are those of the magnetic state, whose order, uneven filling of the orbitals or slight distortion can give a site a gradient or an asymmetry that the structure's symmetry forbids.", "The line was fitted to shifts from −1.47 to +2.45 mm/s, so one outside that range may be further off.", "The remaining notes are on the crystal's structure and ground state.", "r²SCAN can give a metal moments that are too large, or that the real one lacks, and can choose the wrong order."], "structure": {"cell": {"a": 3.488, "c": 8.725}, "sites": [["Hf", "1a", 0, 0, 0], ["Mn", "1d", 0.5, 0.5, 0.5], ["Au", "2g", 0, 0, 0.3399], ["Au", "2h", 0.5, 0.5, 0.1682]], "relaxed_in": "r²SCAN", "starting_structure": "a calculated one from the Open Quantum Materials Database"}, "values": {"sites": {"Au1": {"isomer_shift_mm_per_s": null, "quadrupole_splitting_mm_per_s": -1.71, "Vzz_1e21_V_per_m2": -16.1, "asymmetry": 0, "Vzz_axis": "along c (along its bonds to Au and Hf)", "contact_hyperfine_field_T": null}, "Au2": {"isomer_shift_mm_per_s": null, "quadrupole_splitting_mm_per_s": -0.83, "Vzz_1e21_V_per_m2": -7.84, "asymmetry": 0, "Vzz_axis": "along c (along its bonds to Au and Mn)", "contact_hyperfine_field_T": null}}}, "ground_state": {"method": "r²SCAN", "program": "dft", "energy_above_hull_meV_per_atom": 24, "magnetic_order": "ferromagnetic"}, "notes_on_the_results": {"notes": ["The parameters are for atoms at rest. Velocities are for the γ ray of 77.3 keV. The splitting has the sign of eQVzz, for the ground level's tabulated quadrupole moment Q of +547 mb (Stone, IAEA, INDC(NDS)-0833, 2021). A site's number counts its element's sites in the structure's order.", "At Au1 the isomer shift comes out as +2.37 mm/s.", "At Au1 the calculation gives a contact hyperfine field of −119.3 T, counted as positive along the crystal's net spin moment.", "At Au2 the isomer shift comes out as +4.06 mm/s.", "At Au2 the calculation gives a contact hyperfine field of +6.6 T, counted as positive along the crystal's net spin moment.", "By Löwdin's projections in the DFT code, Au1's d orbitals hold 9.70 electrons, and dxy + dx²−y² − (dxz + dyz)/2 − dz² is +0.05, with z along the axis of Vzz; Au2's d orbitals hold 9.57 electrons, and dxy + dx²−y² − (dxz + dyz)/2 − dz² is −0.01, with z along the axis of Vzz. These counts move charge from anions to cations, so they compare only between sites with like neighbours, and to about 0.03 electron. A positive imbalance makes Vzz more positive, but uneven p orbitals, which aren't counted, often outweigh it.", "The isomer shift is against a source in Pt, from the density at the nucleus by a straight line that is fitted to the measured shifts of 12 sites. It misses those by nearly a fifth of their range, so the shift isn't given as a value.", "The remaining notes are on the crystal's structure and ground state.", "The crystal lies 24 meV per atom above another structure of this formula, one built by analogy with a form of LiHfAu₄, in space group C2/m."]}, "run_times": {"this_property": ["r²SCAN single point with electric field gradients (6 atoms, 3,888 k-points, spin-polarised): 42 s on 16 vCPUs (Intel Xeon).", "r²SCAN single point with electric field gradients on a coarser k-mesh as a check (6 atoms, 1,620 k-points, spin-polarised): 2.2 min on 4 vCPUs (Intel Xeon).", "r²SCAN single point (6 atoms, 784 k-points, spin-polarised): 51 s on 4 vCPUs (AMD EPYC).", "Together these used 24 vCPU-minutes."]}}